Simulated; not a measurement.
{"formula": "Li2MnSnO4", "space_group": "I-4m2", "property": "effective masses", "method": {"name": "r²SCAN+U without spin–orbit coupling or phonons, as the bare bands' conductivity masses, averaged over each edge's carriers at 300 K", "program": "The DFT code and BoltzTraP2 26.3.1"}, "notes": ["A carrier's mass is the harmonic mean over directions.", "The distance to the next band is the least at one k-point, among the states within 0.1 eV of the edge.", "The masses are averaged over magnetic domains.", "The moments are held in their order, which a real crystal may have lost at 300 K. Another order, even of nearly the same energy, can halve or double a heavy mass.", "These masses can depend strongly on the U, and with the same U two codes differed by a quarter in one of our tests. Real carriers in such a crystal may hop as small polarons, which are left out.", "The remaining notes are on the crystal's structure and ground state.", "In our tests on oxides of divalent Mn or Ni, the gap in r²SCAN with a U was mostly too narrow, by up to 1.8 eV.", "r²SCAN+U can choose the wrong magnetic order, or give one to a crystal that really has none."], "caution": "Some of these results are doubtful; see the notes after them.", "structure": {"cell": {"a": 4.199, "c": 9.438}, "sites": [["Li", "2a", 0, 0, 0], ["Li", "2c", 0, 0.5, 0.25], ["Mn", "2b", 0, 0, 0.5], ["Sn", "2d", 0, 0.5, 0.75], ["O", "4e", 0, 0, 0.2549], ["O", "4f", 0, 0.5, 0.5357]], "relaxed_in": "r²SCAN+U (U = 1.7 eV on Mn)", "starting_structure": "a calculated one from the Materials Project"}, "values": {"electron_mass_mₑ": 0.41, "electron_masses_by_direction_mₑ": {"in the ab plane": 0.4, "along c": 0.42}, "electron_density_of_states_mass_mₑ": 0.4, "effective_density_of_conduction_states_at_300_K_per_cm3": 6.3e+18, "distance_to_the_next_conduction_band_of_its_spin_eV": 3.25, "hole_mass_mₑ": 4.3, "hole_masses_by_direction_mₑ": {"in the ab plane": 3.0, "along c": 23}, "hole_density_of_states_mass_mₑ": 5.8, "effective_density_of_valence_states_at_300_K_per_cm3": 3.5e+20, "distance_to_the_next_valence_band_of_its_spin_eV": 0.56}, "ground_state": {"method": "r²SCAN+U", "program": "dft", "energy_above_hull_meV_per_atom": 25, "magnetic_order": "antiferromagnetic"}, "notes_on_the_results": {"notes": ["The gap of these bands, 1.16 eV, is well under HSE06's, 2.03, so their edges may be other states than the real ones, or have other shapes.", "The magnetic cell is twice as large as the crystal's primitive cell. That folds the bands, so the next band can be the same one, brought from another wavevector.", "The remaining notes are on the crystal's structure and ground state.", "Learned potentials relaxed some other structures of this formula and put them higher, and DFT didn't calculate them, so one may still be lower."], "on_the_method": {"known_error": "We have no test on magnets or on bands as narrow as its holes', whose masses depend strongly on the functional and the U, and whose real carriers often hop as small polarons."}}, "run_times": {"this_property": ["r²SCAN+U single point with band energies, 6 runs (16 atoms, 240 k-points, spin-polarised): from 17 s (bands at 60 k-points) to 67 s (bands at 320 k-points) on 16 vCPUs, summing to 3.5 min.", "BoltzTraP2, band interpolation and Boltzmann transport (16 atoms, 4 bands, 445 irreducible k-points): 18 s on 4 vCPUs (AMD EPYC).", "Together these used 58 vCPU-minutes."]}}